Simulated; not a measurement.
{"formula": "K3Bi2ScS6", "space_group": "C2/m", "property": "effective masses", "method": {"name": "r²SCAN+rVV10 without spin–orbit coupling or phonons, as the bare bands' conductivity masses, averaged over each edge's carriers at 300 K", "program": "The DFT code and BoltzTraP2 26.3.1", "known_error": "Without spin–orbit coupling, masses in compounds of Tl, Pb, Bi, Po or At can be far off, and in our tests on two lead chalcogenides were about four times the measured ones or more."}, "notes": ["A carrier's mass is the harmonic mean over directions.", "The distance to the next band is the least at one k-point, among the states within 0.1 eV of the edge.", "Spin–orbit coupling on its heavy atoms can change the masses markedly.", "Values are capped at 50 mₑ. A heavier mass is only rough, and the interpolation's noise can make it far too light.", "Coordinates of k are in the reciprocal axes of the conventional cell.", "The remaining notes are on the crystal's structure and ground state.", "Without spin–orbit coupling, the gap in r²SCAN+rVV10 of a compound of Pb, Bi or Po can be far wider than the real one, as it is in PbTe and Bi₂Te₃.", "With spin–orbit coupling a gap in r²SCAN+rVV10 is usually too narrow, so it needn't be nearer the real one than the gap without."], "structure": {"cell": {"a": 6.972, "b": 12.075, "c": 7.618, "beta": 107.81}, "sites": [["K", "2a", 0, 0, 0], ["K", "4g", 0, 0.328, 0], ["Bi", "4h", 0, 0.166, 0.5], ["Sc", "2d", 0, 0.5, 0.5], ["S", "4i", 0.2563, 0, 0.7065], ["S", "8j", 0.2248, 0.3435, 0.7049]], "relaxed_in": "r²SCAN+rVV10", "starting_structure": "a calculated one from the Alexandria database"}, "values": {"electron_mass_mₑ": 0.62, "electron_masses_by_direction_mₑ": {"along a": 0.41, "along b": 0.42, "normal to the ab plane": 23}, "electron_density_of_states_mass_mₑ": 1.2, "effective_density_of_conduction_states_at_300_K_per_cm3": 3.4e+19, "conduction_bottom_at": "zone-boundary point k = (0, 0, 0.5)", "distance_to_the_next_conduction_band_eV": 0.63, "hole_mass_mₑ": 0.8, "hole_masses_by_direction_mₑ": {"along b": 0.51, "along a": 0.56, "normal to the ab plane": "over 50"}, "hole_density_of_states_mass_mₑ": 5.4, "effective_density_of_valence_states_at_300_K_per_cm3": 3.1e+20, "valence_top_at": "zone-boundary point k = (0.5, 0.5, −0.5)", "distance_to_the_next_valence_band_eV": 0.4}, "ground_state": {"method": "r²SCAN+rVV10", "program": "dft", "energy_above_hull_meV_per_atom": 5, "magnetic_order": "none"}, "notes_on_the_results": {"notes": ["Holes, whose edge lies at the zone-boundary point k = (0.5, 0.5, −0.5): 0.51 mₑ along b, 0.56 along a and 120 normal to the ab plane, with a harmonic mean of 0.80. Their density-of-states mass, with all bands and valleys, is 5.35 mₑ. At the edge's own wavevector, the next band lies 0.95 eV lower. Among the states within 0.1 eV of the edge, that vertical distance falls to about 0.40 eV."]}, "run_times": {"this_property": ["r²SCAN+rVV10 single point with band energies, 6 runs (12 atoms, 32 k-points): from 6 s (bands at 165 k-points) to 37 s (bands at 320 k-points) on 16 vCPUs, summing to 1.9 min.", "BoltzTraP2, band interpolation and Boltzmann transport (12 atoms, 3 bands, 736 irreducible k-points): 23 s on 4 vCPUs (AMD EPYC).", "Together these used 33 vCPU-minutes."]}}